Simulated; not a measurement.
{"formula": "C13H16N4O3", "space_group": "P-1", "property": "orbital make-up of the electronic states", "method": {"name": "r²SCAN+rVV10, with Löwdin's projections of the states", "program": "our DFT code", "known_error": "In our tests on 61 crystals, our DFT code and VASP agreed within 0.05 eV on a centre and 1 point on a share nine times in ten, but another choice of orbitals often changes a share by 10 to 60% of itself, and typically moves a centre by 0.1 eV, or by 0.3 for an early metal's d and 0.7 for a metal's p."}, "notes": ["Our DFT code projects the states on free atoms' orbitals, made orthogonal by Löwdin's method, and our own script averages over energy, so counts and shares are approximate.", "A shell's centre is the mean energy of the middle 80% of its filled states, over all its element's atoms, and its marks are the means around their 10% and 90% points. Its count includes its share of the bonds, so a formally empty shell has one too.", "What a shell has below the lowest energy that is counted, as in the 2s bands of N, O and F, is left out, so its count can be short.", "Energies are from the valence-band top, and states are counted down to −12 eV. A shell may have gaps between its marks, so its centre is a mean and needn't be a level. Weight in a distant band can pull a mark far out, and the centre too.", "The shares of the highest filled and the lowest empty state are means over any states that are degenerate with them. Those within 0.3 eV can differ, since a flatter band nearby can outweigh that state.", "The rest of the states lies in shells that aren't named, such as most elements' outer s, or in no orbital, as between the atoms.", "The remaining notes are on the crystal's structure and ground state.", "In a crystal of molecules, the gap in r²SCAN+rVV10 was typically 35 to 45% narrower than by G₀W₀ in our tests."], "structure": {"cell": {"a": 6.799, "b": 7.377, "c": 14.174, "alpha": 85.17, "beta": 84.68, "gamma": 64.65}, "sites": [["C", "2i", 0.0102, 0.2467, 0.3172], ["C", "2i", 0.0704, 0.1647, 0.1604], ["C", "2i", 0.1334, 0.3553, 0.3014], ["C", "2i", 0.1628, 0.4449, 0.3784], ["C", "2i", 0.1669, 0.6052, 0.177], ["C", "2i", 0.1955, 0.2715, 0.1365], ["C", "2i", 0.2433, 0.2479, 0.0394], ["C", "2i", 0.2488, 0.3814, 0.2067], ["C", "2i", 0.3395, 0.153, 0.6179], ["C", "2i", 0.3678, 0.3265, 0.9695], ["C", "2i", 0.4069, 0.9198, 0.751], ["C", "2i", 0.468, 0.795, 0.3883], ["C", "2i", 0.4991, 0.2979, 0.218], ["H", "2i", -0.0087, 0.6717, 0.1707], ["H", "2i", 0.1156, 0.6873, 0.5456], ["H", "2i", 0.1471, 0.0831, 0.9504], ["H", "2i", 0.1994, 0.8374, 0.6039], ["H", "2i", 0.2013, 0.6862, 0.2296], ["H", "2i", 0.2456, 0.6269, 0.1091], ["H", "2i", 0.2042, 0.2532, 0.6628], ["H", "2i", 0.2832, 0.1551, 0.5482], ["H", "2i", 0.2706, 0.4857, 0.9509], ["H", "2i", 0.3297, 0.9024, 0.4296], ["H", "2i", 0.4128, 0.244, 0.9048], ["H", "2i", 0.4159, 0.7941, 0.3178], ["H", "2i", 0.4191, 0.6861, 0.85], ["H", "2i", 0.4746, 0.6143, 0.7303], ["H", "2i", 0.4872, 0.3538, 0.5771], ["H", "2i", 0.5167, 0.3125, 0.9989], ["O", "2i", 0.0183, 0.8563, 0.7513], ["O", "2i", 0.3522, 0.0559, 0.8041], ["O", "2i", 0.4002, 0.9478, 0.6561], ["N", "2i", 0.0364, 0.081, 0.0886], ["N", "2i", 0.0915, 0.7775, 0.6005], ["N", "2i", 0.1464, 0.134, 0.015], ["N", "2i", 0.1941, 0.5214, 0.4402]], "relaxed_in": "r²SCAN+rVV10", "starting_structure": "a measured one from the Crystallography Open Database"}, "values": {"filled_shells": {"C 2p": {"electrons_per_atom": 2.6, "centre_eV": -5.28, "lower_mark_eV": -9.1, "upper_mark_eV": -1.7}, "H 1s": {"electrons_per_atom": 0.6, "centre_eV": -5.6, "lower_mark_eV": -9.9, "upper_mark_eV": -3.2}, "O 2p": {"electrons_per_atom": 4.3, "centre_eV": -4.81, "lower_mark_eV": -8.6, "upper_mark_eV": -1.6}, "N 2p": {"electrons_per_atom": 3.6, "centre_eV": -4.64, "lower_mark_eV": -9.0, "upper_mark_eV": -0.8}}, "shares_within_0.3_eV_of_the_valence_band_top_percent": {"C 2p": 55, "N 2p": 35, "O 2p": 6, "H 1s": 1, "the rest": 3}, "shares_within_0.3_eV_of_the_conduction_band_bottom_percent": {"C 2p": 57, "N 2p": 26, "O 2p": 7, "H 1s": 3, "the rest": 7}, "shares_of_the_highest_filled_state_percent": {"C 2p": 56, "N 2p": 34, "O 2p": 6, "H 1s": 1, "the rest": 3}, "shares_of_the_lowest_empty_state_percent": {"C 2p": 57, "N 2p": 28, "O 2p": 4, "H 1s": 3, "the rest": 8}}, "ground_state": {"method": "r²SCAN+rVV10", "program": "our DFT code", "energy_above_hull_meV_per_atom": 218, "magnetic_order": "none"}, "notes_on_the_results": {"notes": ["The remaining notes are on the crystal's structure and ground state.", "Its volume ends 6% smaller than in the measured structure from which it began. The calculation leaves out thermal and zero-point expansion."]}, "run_times": {"this_property": ["Our DFT code, r²SCAN+rVV10 single point with density of states (72 atoms, 48 k-points, 324-point k-mesh for the density of states): 1.9 min on 16 vCPUs (AMD EPYC)."]}}